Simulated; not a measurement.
{"formula": "NbBrCl3", "space_group": "C2/m", "property": "effective masses", "method": {"name": "r²SCAN+rVV10 without spin–orbit coupling or phonons, as the bare bands' conductivity masses, averaged over each edge's carriers at 300 K", "program": "The DFT code and BoltzTraP2 26.3.1", "known_error": "We have no test on bands as narrow as its holes', whose masses depend strongly on the functional, and whose real carriers often hop as small polarons, while in our tests the electrons' masses of 12 semiconductors were 8% off HSE06's."}, "notes": ["A carrier's mass is the harmonic mean over directions.", "The distance to the next band is the least at one k-point, among the states within 0.1 eV of the edge.", "A density-of-states mass gives the effective density of states at 300 K, and can lie under the conductivity mass where a band isn't parabolic.", "Values are capped at 50 mₑ. A heavier mass is only rough, and the interpolation's noise can make it far too light.", "Coordinates of k are in the reciprocal axes of the conventional cell.", "The remaining notes are on the crystal's structure and ground state.", "The gap of a halide in r²SCAN+rVV10 is typically 25 to 35% too narrow, by our tests."], "values": {"electron_mass_mₑ": 2.7, "electron_masses_by_direction_mₑ": {"at 23° from [101]": 1.7, "along b": 3.0, "at 5° from [10−1]": 4.7}, "electron_density_of_states_mass_mₑ": 2.7, "effective_density_of_conduction_states_at_300_K_per_cm3": 1.1e+20, "conduction_bottom_at": "Γ", "distance_to_the_next_conduction_band_eV": 0.3, "hole_mass_mₑ": 27, "hole_masses_by_direction_mₑ": {"along b": 11, "at 3° from a": "over 50", "at 3° from the normal to the ab plane": "over 50"}, "hole_density_of_states_mass_mₑ": 21, "effective_density_of_valence_states_at_300_K_per_cm3": 2.3e+21, "valence_top_at": "near k = (0.44, 0, −0.56)", "distance_to_the_next_valence_band_eV": 1.06}, "structure": {"cell": {"a": 12.028, "b": 6.909, "c": 8.225, "beta": 131.37}, "sites": [["Nb", "4g", 0, 0.2215, 0], ["Br", "4i", 0.226, 0, 0.1912], ["Cl", "4i", 0.3172, 0, 0.8438], ["Cl", "8j", 0.0275, 0.2431, 0.3055]], "relaxed_in": "r²SCAN+rVV10", "starting_structure": "a calculated one from the Open Quantum Materials Database"}, "ground_state": {"method": "r²SCAN+rVV10", "program": "dft", "energy_above_hull_meV_per_atom": 3, "magnetic_order": "none"}, "notes_on_the_results": {"notes": ["Holes, whose edge lies at a point near k = (0.44, 0, −0.56): 11.1 mₑ along b, 72 at 3° from a and 130 at 3° from the normal to the ab plane, with a harmonic mean of 26.9. Their density-of-states mass, with all bands and valleys, is 20.6 mₑ. At the edge's own wavevector, the next band lies 1.17 eV lower. Among the states within 0.1 eV of the edge, that vertical distance falls to about 1.06 eV."]}, "run_times": {"this_property": ["r²SCAN+rVV10 single point with band energies, 5 runs (10 atoms, 45 k-points): from 5 s (bands at 128 k-points) to 9 s (bands at 68 k-points) on 16 vCPUs (AMD EPYC), summing to 36 s.", "r²SCAN+rVV10 single point with band energies (10 atoms, 45 k-points, bands at 1 k-point): 4 s on 4 vCPUs (AMD EPYC).", "BoltzTraP2, band interpolation and Boltzmann transport (10 atoms, 3 bands, 443 irreducible k-points): 5 s on 4 vCPUs (Intel Xeon).", "Together these used 10 vCPU-minutes."]}}